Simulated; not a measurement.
{"formula": "TcBr4", "space_group": "Pbca", "property": "relaxed structure and formation energy", "method": {"name": "r²SCAN+rVV10", "program": "dft", "known_error": "On crystals of molecules or chains in our tests, it missed measured formation enthalpies by 0.07 eV per atom and volumes by 3% on average. Its competing phases and elements may have used any of our builds. Put on one zero, their energies agreed within 0.13 meV per atom in nine of ten, but about one magnetic run in fifty ended in another state."}, "notes": ["The hull is built from a list of measured and predicted phases of these elements, in the same method. Most of those were relaxed by a learned potential and then loosely by DFT, which in a few left the potential's cell as it was.", "In our tests the cohesive energies of 22 transition metals missed by 0.4 eV per atom on average, and a compound carries its elements' errors in proportion.", "The density takes Tc's mass number as 98.", "A label such as Br1 counts that element's sites, in the structure's order.", "The formation energy is relative to hcp Tc and solid Br₂.", "Technetium has no stable isotope, so this crystal is radioactive.", "Its gap is called direct or indirect in the zone of the magnetic cell, which is twice as large as the crystal's primitive cell and folds its bands.", "Without a U, the gap in r²SCAN+rVV10 of a compound with moments on an open d shell can be several times too narrow.", "r²SCAN+rVV10 can choose the wrong magnetic order, or give one to a crystal that really has none."], "values": {"formation_energy_eV_per_atom": -0.566, "energy_above_hull_meV_per_atom": 0, "cohesive_energy_eV_per_atom": 3.08, "band_gap_eV": 1.43, "gap_is_direct": false, "least_direct_gap_eV": 1.45, "density_g_per_cm3": 4.83, "volume_Å3_per_atom": 28.72, "magnetic_order": "antiferromagnetic", "kind_of_order_is_decided_in_this_method": true, "net_moment_μB_per_formula_unit": 0.0, "dimensions_of_bonding": 1, "is_polar": false, "nearest_neighbours_Å": {"Tc–Br": 2.4}, "neighbours": {"Tc": "6 Br at 2.40 to 2.64 Å [TcBr₆ octahedron, angles 85 to 94°]", "Br1": "1 Tc at 2.40 Å", "Br2": "2 Tc at 2.53 and 2.63 Å (95° apart)", "Br3": "2 Tc at 2.53 and 2.64 Å (95° apart)", "Br4": "1 Tc at 2.40 Å"}, "shortest_distances_of_other_pairs_Å": {"Tc–Tc": 3.81}, "lowest_mixture_of_other_formulas": [{"formula": "TcBr3", "space_group": "R-3m", "share_of_atoms": 0.8, "formation_energy_eV_per_atom": -0.521, "structure_is_by_analogy": true}, {"formula": "Br2", "share_of_atoms": 0.2}], "energy_above_that_mixture_meV_per_atom": -150}, "measured": ["Measured at 157 K: a = 6.324 Å, b = 12.178 Å and c = 14.740 Å (Poineau et al., Journal of the American Chemical Society, 2008; COD 4103826). The relaxed volume is 1.2% larger. In the measured cell, the relaxed fractional coordinates put every atom within 0.02 Å of its measured place.", "Measured: volume 28.38 Å³/atom (157 K, diffraction)."], "structure": {"cell": {"a": 6.346, "b": 12.217, "c": 14.816}, "sites": [["Tc", "8c", 0.0947, 0.1295, 0.1787], ["Br", "8c", 0.0567, 0.7496, 0.9315], ["Br", "8c", 0.0776, 0.7466, 0.1915], ["Br", "8c", 0.2329, 0.5122, 0.309], ["Br", "8c", 0.2461, 0.0081, 0.0687]], "relaxed_in": "r²SCAN+rVV10", "before_relaxation": {"source": "a measured one from the Crystallography Open Database", "space_group": "Pbca", "cell": {"a": 6.324, "b": 12.178, "c": 14.74}, "sites": [["Tc", "8c", 0.097, 0.1293, 0.179], ["Br", "8c", 0.054, 0.7499, 0.9315], ["Br", "8c", 0.0749, 0.7465, 0.1914], ["Br", "8c", 0.2309, 0.5117, 0.3089], ["Br", "8c", 0.248, 0.0082, 0.0684]]}}, "notes_on_the_results": {"notes": ["DFT reaches this structure both by itself and after a learned potential has taken the relaxation's first steps. No distortion of lower symmetry was looked for, except any that an order of spins or orbitals brings, so the crystal may be unstable against one.", "Through its 6 Br, Tc shares edges with 2 Tc.", "The strongest bonds, judged by their lengths, form chains, and the shortest contact between those is Br–Br at 3.71 Å.", "The TcBr₃ in the mixture lies 28 meV per atom below a measured form, which is in space group Pmmn (COD 4103825).", "No other structure of this formula was found to lie lower.", "The relaxed crystal is itself among the listed phases, one from the Materials Project, and the Materials Project or the COD lists a sample in its space group."]}, "run_times": {"relaxation_and_ground_state": ["The learned potential PET-MAD, first guess at the structure, which DFT may not use (40 atoms): 17 s on 4 vCPUs (AMD EPYC).", "r²SCAN+rVV10 single point, 28 runs (40 atoms): from 16 s (6 k-points, spin-polarised, light settings) to 4.1 min (8 k-points, spin-polarised) on 4 vCPUs, summing to 20 min.", "r²SCAN+rVV10 single point, 2 runs (80 atoms, 4 k-points, spin-polarised, light settings): 3 to 4 s each on one H100 GPU.", "r²SCAN+rVV10 single point, 5 runs (spin-polarised, light settings): from 12 s (40 atoms, 6 k-points) to 21 s (80 atoms, 4 k-points) on 16 vCPUs, summing to 79 s.", "r²SCAN+rVV10 relaxation, 3 runs (spin-polarised): from 4 s (40 atoms, 40 k-points, 2 steps) to 9 s (80 atoms, 3×3×3 k-mesh, 6 steps) on one H100 GPU, summing to 19 s.", "r²SCAN+rVV10 relaxation (40 atoms, 8 k-points, spin-polarised, 4 steps): 67 s on 4 vCPUs (Intel Xeon 6975P-C).", "r²SCAN+rVV10 relaxation (40 atoms, 54 k-points, spin-polarised, 2 steps): 43 s on 16 vCPUs (AMD EPYC).", "r²SCAN+rVV10 single point with band energies (80 atoms, 3×3×3 k-mesh, bands at 43 k-points, spin-polarised): 14 s on one H100 GPU.", "r²SCAN+rVV10 single point with band energies, 2 runs (80 atoms, 3×3×3 k-mesh, spin-polarised): 3.5 min (bands at 8 k-points) and 5.0 min (bands at 24 k-points) on 16 vCPUs.", "Together these used 4.2 vCPU-hours and 40 s of an H100."]}}